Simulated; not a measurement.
{"material": "Ni₂P on GaN(000-1)", "family": "contacts to nitride semiconductors", "design": {"semiconductor": "GaN", "face": "(000-1)", "contact": "Ni2P"}, "name": "Ni₂P on GaN(000-1)", "semiconductor": "GaN", "semiconductor_face": "(000-1)", "contact": "Ni2P", "contact_structure": "relaxed from COD 1537576", "contact_space_group": "P-62m", "spin": "none, so any magnetic order is left out", "terminating_element": null, "segregated_element": null, "method": "Periodic cells of alternating semiconductor and contact, each with two interfaces and its own orientation of the contact, which takes the strain. The learned potential PET-MAD chose each cell's endings and arrangement. Our DFT code then relaxed all but the semiconductor's middle in r²SCAN (PAW, 480 eV). A barrier joins r²SCAN's Fermi level to the bulk's HSE06 band edges through the electrostatic potential in that middle, with spin–orbit coupling in the valence edge. It is the named face's, and the interface energy is the mean of that face's and the opposite one's. The interface energy is against the bulk semiconductor and the strained contact, whose strain energy is the learned potential's, at the chemical potentials given, which are in the middle of any range that is left free, and against the pure element for any added atoms. That with no reservoir has each cell at the potentials that favour it least, of those that the two crystals allow. A relaxation has settled once its forces are under 0.12 eV/Å and the next step promises under 0.03 eV, or once they are under 0.35 eV/Å and two steps have gained under 0.03 eV.", "check_against_measurements": {"summary": "This method failed its comparison with measurements on such contacts. Against published electron barriers of 13 contacts on GaN and AlN, it was 1.16 eV off (root mean square), though studies of n-type and p-type layers differ by more than that among themselves. Within one study, the difference between two contacts was 1.00 eV off, which is worse than the 0.42 eV of predicting none. AlGaN₂, BN, most compounds and interface energies are unchecked. That comparison came before the search was made to favour stoichiometric faces, and a rerun of most of its cases was still worse than predicting none. The calculated gaps of GaN and AlN are 3.15 and 5.61 eV, against a measured 3.43 (Liu et al., MRS Proceedings) and 6.02 (Physical Review B 82, 075208, 2010). So these values are this method's, and aren't known to be a real contact's.", "properties": {}}, "notes": ["with one cell, the barrier is that of the arrangement found, and another search could give a different one", "on this polar face the barrier is rough, as the potential's slope in the semiconductor's middle is followed in a straight line to the face", "every interface is clean and at 0 K; the search lets the outer 3 to 4 Å of each crystal mix, which for a reactive metal can take up most or all of the contact, as that may be only 11 Å thick", "the search is short and can miss the lowest arrangement, and the barriers have no image lowering or band bending", "the k-mesh is shifted to leave out the zone's centre, so states at a band's very edge aren't sampled; a negative barrier means that the Fermi level lies in the band, and its size is rough", "VASP supplied the band edges' small steps from the k-mesh to the true extrema, and the spin–orbit shift", "in choosing the cells, any more or less N than a stoichiometric face has was priced at whichever end of the semiconductor's range of chemical potentials favours it least", "the search could add or remove outer atoms, so the element that meets the contact needn't be the one that usually ends this face"], "electron_barrier_eV": 0.61, "hole_barrier_eV": 2.55, "hse06_band_gap_eV": 3.15, "interface_energy_J_per_m2": 1.06, "interface_energy_with_no_reservoir_J_per_m2": 1.22, "values_are": "means over the cells", "cells_without_a_result": 0, "barrier_standard_error_eV": 0.27, "barrier_standard_error_is": "from the 0.27 eV by which such a contact's cells usually scatter", "chemical_potentials_against_the_elements_eV": {"Ga": -0.65, "N": -0.65, "Ni": -0.37, "P": -0.74}, "cells": [{"contact_face": "(10-10)", "contact_strains_percent": [-4.9, -5.0], "area_angstrom2": 35.2, "formula": "Ga36N36Ni38P20", "electron_barrier_eV": 0.61, "hole_barrier_eV": 2.55, "interface_energy_J_per_m2": 1.06, "rough_electron_barrier_at_the_opposite_face_eV": 1.63, "k_mesh": [6, 6, 1], "largest_force_eV_per_angstrom": 0.063, "relaxation_settled": true, "thickest_mixed_layer_angstrom": 0.0, "contact_atoms": 58, "contact_atoms_over_3.6_angstrom_from_the_semiconductors": 46, "structure_from_the_learned_potential": {"lattice_angstrom": [[6.377, 0.0, 0.0], [3.188, 5.523, 0.0], [0.009, 0.71, 41.613]], "species": ["Ni", "Ni", "Ni", "Ni", "P", "P", "Ni", "Ni", "Ni", "Ni", "Ni", "Ni", "P", "P", "Ga", "Ga", "Ga", "Ga", "N", "N", "N", "N", "Ga", "Ga", "Ga", "Ga", "N", "N", "N", "N", "Ga", "Ga", "Ga", "Ga", "N", "N", "N", "N", "Ga", "Ga", "Ga", "Ga", "N", "N", "N", "N", "Ga", "Ga", "Ga", "Ga", "N", "N", "N", "N", "Ga", "Ga", "Ga", "Ga", "N", "N", "N", "N", "Ga", "Ga", "Ga", "Ga", "N", "N", "N", "N", "Ga", "Ga", "Ga", "Ga", "N", "N", "N", "N", "Ga", "Ga", "Ga", "Ga", "N", "N", "N", "N", "P", "P", "Ni", "Ni", "Ni", "Ni", "P", "P", "Ni", "Ni", "Ni", "Ni", "P", "P", "Ni", "Ni", "Ni", "Ni", "P", "P", "Ni", "Ni", "Ni", "Ni", "P", "P", "Ni", "Ni", "Ni", "Ni", "P", "P", "Ni", "Ni", "Ni", "Ni", "P", "P", "Ni", "Ni", "Ni", "Ni", "P", "P"], "cartesian_positions_angstrom": [[4.777, 3.73, -16.372], [7.965, 3.73, -16.371], [4.778, 1.034, -15.244], [1.59, 1.034, -15.243], [6.373, 4.977, -14.87], [3.185, 4.977, -14.87], [3.186, 2.884, -14.523], [6.374, 2.884, -14.523], [4.78, 4.494, -13.383], [7.969, 4.494, -13.383], [3.186, 0.831, -13.141], [6.375, 0.831, -13.141], [1.591, 2.305, -12.981], [4.779, 2.304, -12.981], [3.189, 0.017, -10.795], [6.378, 0.017, -10.795], [7.973, 2.754, -10.618], [4.784, 2.754, -10.618], [6.378, 3.704, -10.071], [3.19, 3.704, -10.071], [1.594, 0.9, -10.031], [4.783, 0.9, -10.031], [1.594, 0.904, -8.088], [4.783, 0.904, -8.088], [6.377, 3.691, -8.092], [3.189, 3.691, -8.092], [7.971, 2.758, -7.477], [4.783, 2.758, -7.477], [3.188, -0.005, -7.449], [6.377, -0.005, -7.449], [0.001, -0.001, -5.498], [1.595, 2.761, -5.511], [3.189, -0.001, -5.498], [4.783, 2.76, -5.511], [4.783, 0.921, -4.872], [6.377, 3.678, -4.875], [1.594, 0.921, -4.872], [3.188, 3.678, -4.875], [4.783, 0.92, -2.917], [6.377, 3.682, -2.917], [1.594, 0.92, -2.917], [3.188, 3.682, -2.917], [0.0, 0.0, -2.277], [1.594, 2.761, -2.277], [3.188, 0.0, -2.277], [4.783, 2.761, -2.277], [0.0, 0.0, -0.32], [1.594, 2.761, -0.32], [3.188, 0.0, -0.32], [4.783, 2.761, -0.32], [4.783, 0.92, 0.32], [6.377, 3.682, 0.32], [1.594, 0.92, 0.32], [3.188, 3.682, 0.32], [4.783, 0.92, 2.277], [6.377, 3.682, 2.277], [1.594, 0.92, 2.277], [3.188, 3.682, 2.277], [0.0, 0.0, 2.917], [1.594, 2.761, 2.917], [3.188, 0.0, 2.917], [4.783, 2.761, 2.917], [0.001, -0.0, 4.864], [1.595, 2.768, 4.86], [3.189, -0.0, 4.864], [4.784, 2.768, 4.86], [4.783, 0.926, 5.503], [6.377, 3.681, 5.522], [1.594, 0.926, 5.503], [3.189, 3.681, 5.523], [1.594, 0.945, 7.436], [4.783, 0.945, 7.435], [6.377, 3.667, 7.47], [3.189, 3.667, 7.47], [6.376, 0.013, 8.063], [3.188, 0.013, 8.063], [4.782, 2.757, 8.148], [1.594, 2.757, 8.148], [3.19, 5.489, 9.969], [6.378, 5.489, 9.969], [4.785, 2.808, 10.131], [7.973, 2.808, 10.13], [3.19, 3.706, 10.702], [6.378, 3.706, 10.702], [4.783, 0.904, 10.715], [1.595, 0.904, 10.715], [4.784, 0.394, 12.38], [1.595, 0.396, 12.38], [6.377, 4.361, 12.552], [3.192, 4.361, 12.552], [3.188, 0.912, 13.79], [6.376, 0.912, 13.79], [3.185, 2.992, 14.241], [6.373, 2.992, 14.241], [4.78, 4.548, 14.668], [7.968, 4.548, 14.667], [4.782, 1.772, 15.652], [1.593, 1.772, 15.652], [3.186, 0.176, 15.956], [6.374, 0.176, 15.956], [6.376, 3.608, 16.421], [3.187, 3.608, 16.421], [7.969, 5.033, 17.942], [4.78, 5.033, 17.943], [7.97, 2.864, 17.811], [4.781, 2.864, 17.81], [3.187, 1.398, 17.756], [6.376, 1.398, 17.756], [6.376, 3.502, 19.285], [3.187, 3.502, 19.285], [3.188, 0.083, 19.575], [6.376, 0.083, 19.575], [1.593, 1.634, 19.852], [4.782, 1.634, 19.852], [7.97, 4.39, 21.111], [4.782, 4.39, 21.111], [6.376, 2.837, 21.393], [3.188, 2.837, 21.393], [6.378, 0.744, 21.69], [3.19, 0.744, 21.69], [1.595, 2.248, 23.115], [4.783, 2.248, 23.115], [1.596, 0.086, 23.164], [4.784, 0.086, 23.164], [6.379, 4.145, 23.182], [3.19, 4.145, 23.182], [6.38, 0.788, 24.608], [3.191, 0.788, 24.608], [6.381, 2.878, 24.973], [3.192, 2.878, 24.973]]}, "structure_relaxed_in_r2scan": {"lattice_angstrom": [[6.377, 0.0, 0.0], [3.188, 5.523, 0.0], [0.007, 0.797, 41.582]], "species": ["Ni", "Ni", "Ni", "Ni", "P", "P", "Ni", "Ni", "Ni", "Ni", "Ni", "Ni", "P", "P", "Ga", "Ga", "Ga", "Ga", "N", "N", "N", "N", "Ga", "Ga", "Ga", "Ga", "N", "N", "N", "N", "Ga", "Ga", "Ga", "Ga", "N", "N", "N", "N", "Ga", "Ga", "Ga", "Ga", "N", "N", "N", "N", "Ga", "Ga", "Ga", "Ga", "N", "N", "N", "N", "Ga", "Ga", "Ga", "Ga", "N", "N", "N", "N", "Ga", "Ga", "Ga", "Ga", "N", "N", "N", "N", "Ga", "Ga", "Ga", "Ga", "N", "N", "N", "N", "Ga", "Ga", "Ga", "Ga", "N", "N", "N", "N", "P", "P", "Ni", "Ni", "Ni", "Ni", "P", "P", "Ni", "Ni", "Ni", "Ni", "P", "P", "Ni", "Ni", "Ni", "Ni", "P", "P", "Ni", "Ni", "Ni", "Ni", "P", "P", "Ni", "Ni", "Ni", "Ni", "P", "P", "Ni", "Ni", "Ni", "Ni", "P", "P", "Ni", "Ni", "Ni", "Ni", "P", "P"], "cartesian_positions_angstrom": [[4.775, 3.662, -16.408], [7.964, 3.662, -16.408], [4.767, 0.954, -15.284], [1.578, 0.954, -15.284], [6.346, 4.903, -14.869], [3.158, 4.903, -14.869], [3.177, 2.807, -14.548], [6.365, 2.807, -14.548], [4.755, 4.438, -13.402], [7.944, 4.438, -13.402], [3.171, 0.791, -13.17], [6.36, 0.791, -13.17], [1.576, 2.262, -12.967], [4.764, 2.262, -12.967], [3.192, 0.048, -10.818], [6.38, 0.048, -10.818], [7.975, 2.781, -10.63], [4.786, 2.781, -10.63], [6.38, 3.73, -10.066], [3.192, 3.73, -10.066], [1.598, 0.927, -10.031], [4.786, 0.927, -10.031], [1.596, 0.924, -8.101], [4.784, 0.924, -8.101], [6.378, 3.713, -8.104], [3.19, 3.713, -8.104], [7.973, 2.779, -7.467], [4.784, 2.779, -7.467], [3.19, 0.016, -7.442], [6.378, 0.016, -7.442], [0.004, 0.01, -5.503], [1.598, 2.772, -5.515], [3.192, 0.01, -5.503], [4.786, 2.772, -5.515], [4.786, 0.933, -4.862], [6.38, 3.689, -4.864], [1.598, 0.933, -4.862], [3.192, 3.689, -4.864], [4.783, 0.92, -2.917], [6.377, 3.682, -2.917], [1.594, 0.92, -2.917], [3.188, 3.682, -2.917], [0.0, 0.0, -2.277], [1.594, 2.761, -2.277], [3.188, 0.0, -2.277], [4.783, 2.761, -2.277], [0.0, 0.0, -0.32], [1.594, 2.761, -0.32], [3.188, 0.0, -0.32], [4.783, 2.761, -0.32], [4.783, 0.92, 0.32], [6.377, 3.682, 0.32], [1.594, 0.92, 0.32], [3.188, 3.682, 0.32], [4.783, 0.92, 2.277], [6.377, 3.682, 2.277], [1.594, 0.92, 2.277], [3.188, 3.682, 2.277], [0.0, 0.0, 2.917], [1.594, 2.761, 2.917], [3.188, 0.0, 2.917], [4.783, 2.761, 2.917], [-0.0, -0.006, 4.87], [1.594, 2.762, 4.867], [3.188, -0.006, 4.87], [4.782, 2.762, 4.867], [4.782, 0.92, 5.502], [6.376, 3.675, 5.524], [1.594, 0.92, 5.502], [3.188, 3.675, 5.524], [1.588, 0.932, 7.444], [4.777, 0.932, 7.444], [6.371, 3.653, 7.484], [3.182, 3.653, 7.484], [6.371, 0.001, 8.066], [3.183, 0.001, 8.066], [4.776, 2.742, 8.148], [1.588, 2.742, 8.149], [3.18, 5.479, 9.983], [6.368, 5.479, 9.983], [4.775, 2.792, 10.152], [7.964, 2.792, 10.152], [3.182, 3.696, 10.68], [6.37, 3.696, 10.68], [4.773, 0.886, 10.723], [1.585, 0.886, 10.723], [4.777, 0.349, 12.398], [1.588, 0.349, 12.398], [6.366, 4.356, 12.552], [3.178, 4.356, 12.552], [3.182, 0.884, 13.792], [6.371, 0.884, 13.792], [3.2, 2.958, 14.221], [6.388, 2.958, 14.221], [4.794, 4.504, 14.631], [7.982, 4.504, 14.631], [4.797, 1.785, 15.636], [1.609, 1.785, 15.636], [3.205, 0.183, 15.959], [6.394, 0.183, 15.959], [6.382, 3.617, 16.393], [3.193, 3.617, 16.393], [7.978, 5.069, 17.867], [4.79, 5.069, 17.867], [7.974, 2.883, 17.782], [4.785, 2.883, 17.782], [3.194, 1.431, 17.75], [6.382, 1.431, 17.75], [6.384, 3.537, 19.219], [3.195, 3.537, 19.219], [3.203, 0.116, 19.554], [6.391, 0.116, 19.554], [1.606, 1.675, 19.882], [4.794, 1.675, 19.882], [7.978, 4.425, 21.027], [4.79, 4.425, 21.027], [6.384, 2.859, 21.343], [3.196, 2.859, 21.343], [6.382, 0.769, 21.693], [3.193, 0.769, 21.693], [1.593, 2.258, 23.136], [4.781, 2.258, 23.136], [1.592, 0.091, 23.126], [4.78, 0.091, 23.126], [6.373, 4.154, 23.126], [3.185, 4.154, 23.126], [6.376, 0.791, 24.564], [3.188, 0.791, 24.564], [6.375, 2.883, 24.933], [3.187, 2.883, 24.933]]}}], "notes_on_the_results": {"notes": ["the search could add or remove atoms at the chemical potentials given, as if from a reservoir, and the interface energy includes what that gained; had the two crystals been their only source, with pure elements left over, the same cells would give 1.22 J/m², or less if those elements reacted in turn"]}, "run_times": ["structure search with the learned potential PET-MAD, 2 runs (89 to 130 atoms): 328 to 614 s each on 16 vCPUs (AMD EPYC, Intel Xeon).", "r²SCAN relaxation in our DFT code (130 atoms): 122 s on 16 vCPUs (AMD EPYC).", "r²SCAN single point in our DFT code (130 atoms): 959 s on 16 vCPUs (AMD EPYC)."]}